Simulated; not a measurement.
{"formula": "Ca3(BH4)3(BO3)", "space_group": "Cmc2_1", "property": "large polarons", "method": {"name": "r²SCAN, by Fröhlich's model and Feynman's solution of it, from the band masses, the Born charges and the vibrations at Γ", "program": "dft", "known_error": "In our tests on six simple semiconductors and halides, the electrons' coupling lay within 20% of the value that follows from measurements in five (listed by Devreese, arXiv:cond-mat/0004497) and was half of it in CuCl (whose measured phonon we took from memory), and holes, edges of d or f bands and compounds of Pb, Bi or Po weren't tested."}, "notes": ["Masses are in electron masses, at the polar phonons' energy from each band edge, and α is the Fröhlich coupling. The model leaves out short-range forces, which can trap a carrier whatever its α.", "The remaining notes are on the crystal's structure and ground state.", "The gap in r²SCAN is typically 20 to 30% too narrow, by our tests."], "caution": "Some of these results are doubtful; see the notes after them.", "values": {"electron_frohlich_coupling": 3.72, "electron_polaron_binding_meV": 196, "electron_polaron_mass_m_e": 2.2, "hole_frohlich_coupling": 6.39, "hole_polaron_binding_meV": null, "hole_polaron_mass_m_e": null, "mean_longitudinal_polar_phonon_meV": 50}, "structure": {"cell": {"a": 8.937, "b": 7.999, "c": 11.748}, "sites": [["Ca", "4a", 0, 0.0793, 0], ["Ca", "8b", 0.2318, 0.2217, 0.2684], ["H", "4a", 0, 0.3508, 0.7928], ["H", "4a", 0, 0.4105, 0.3339], ["H", "8b", 0.1088, 0.4879, 0.1932], ["H", "8b", 0.1245, 0.2405, 0.4523], ["H", "8b", 0.1623, 0.3356, 0.979], ["H", "8b", 0.1799, 0.1238, 0.5945], ["H", "8b", 0.2442, 0.3575, 0.5643], ["B", "4a", 0, -0.001, 0.7758], ["B", "4a", 0, 0.4931, 0.754], ["B", "8b", 0.2235, 0.2213, 0.5216], ["O", "4a", 0, 0.1233, 0.1932], ["O", "8b", 0.1329, 0.0485, 0.8241]], "relaxed_in": "r²SCAN", "starting_structure": "a calculated one from the Materials Project"}, "ground_state": {"method": "r²SCAN", "program": "dft", "energy_above_hull_meV_per_atom": 0, "magnetic_order": "none"}, "notes_on_the_results": {"notes": ["ε∞ is 2.85 and ε₀ is 7.72, and 1/ε∞ − 1/ε₀, as a mean over directions, is 0.221. The longitudinal polar modes that screen most lie between 26 and 148 meV. One mean stands for them only roughly.", "Electrons, at Γ: the conductivity mass is 0.93, and α uses ⟨√m⟩² = 0.95. Summed over the polar modes, α is 3.72, and with a mean phonon of 50 meV the length √(ħ/2mω) is 8.9 Å. The polaron is bound by 196 meV, and its mass is 2.2.", "Holes, at Γ: the conductivity mass is 2.6, and α uses ⟨√m⟩² = 2.8. Summed over the polar modes, α is 6.39, and with a mean phonon of 50 meV the length √(ħ/2mω) is 5.2 Å. The polaron is bound by 363 meV, and its mass is 39. With the band's anisotropy, the coupling is taken to add to the polaron's mass as α = 7.06 would in a round band. By direction and band, the masses run from about 1.5 to 5.3 or more, so one mass stands for them only roughly. The polaron's binding and mass count as no value, since so strongly coupled a carrier may well trap itself and hop, which a large polaron's model doesn't describe."]}, "run_times": {"this_property": ["r²SCAN DFPT Γ-point phonons, permittivity and Born charges with their ground state (44 atoms, 32 k-points, further k-points of its own for the field's response): 98 s on 16 vCPUs (AMD EPYC).", "r²SCAN single point with band energies (44 atoms, 32 k-points, bands at 56 k-points): 23 s on 16 vCPUs (AMD EPYC).", "Together these used 32 vCPU-minutes."]}}